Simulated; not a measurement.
{"formula": "Mg3ZnO4", "space_group": "R-3m", "property": "electric field gradients and quadrupole couplings", "method": {"name": "r²SCAN", "program": "dft", "known_error": "In our tests on 74 crystals, 83 quadrupole couplings of various elements lay typically 10% from the measured ones, and within 25% four times in five, though small ones can be far off."}, "notes": ["The gradients are for atoms at rest. Vzz is the tensor's principal value of largest size. A coupling is the size of eQVzz/h, for the isotope's tabulated quadrupole moment Q (Stone, IAEA, INDC(NDS)-0833, 2021). A site's number counts its element's sites in the structure's order.", "The remaining notes are on the crystal's structure and ground state.", "The gap in r²SCAN is typically 20 to 30% too narrow, by our tests."], "structure": {"cell": {"a": 2.987, "c": 29.208}, "sites": [["Mg", "3a", 0, 0, 0], ["Mg", "6c", 0, 0, 0.2503], ["Zn", "3b", 0, 0, 0.5], ["O", "6c", 0, 0, 0.1237], ["O", "6c", 0, 0, 0.3748]], "relaxed_in": "r²SCAN", "starting_structure": "a calculated one from the Materials Project"}, "values": {"sites": {"Mg1": {"Vzz_1e21_V_per_m2": 0.048, "asymmetry": 0.0, "isotope": "25Mg", "quadrupole_coupling_size_MHz": 0.23, "highest_NQR_line_MHz": 0.069}, "Mg2": {"Vzz_1e21_V_per_m2": 0.099, "asymmetry": 0.0, "isotope": "25Mg", "quadrupole_coupling_size_MHz": 0.475, "highest_NQR_line_MHz": 0.143}, "Zn": {"Vzz_1e21_V_per_m2": -0.54, "asymmetry": 0.0, "Vzz_axis": "along c", "isotope": "67Zn", "quadrupole_coupling_size_MHz": 1.59, "highest_NQR_line_MHz": 0.478}, "O1": {"Vzz_1e21_V_per_m2": 0.172, "asymmetry": 0.0, "isotope": "17O", "quadrupole_coupling_size_MHz": 0.106, "highest_NQR_line_MHz": 0.032}, "O2": {"Vzz_1e21_V_per_m2": -0.147, "asymmetry": 0.0, "isotope": "17O", "quadrupole_coupling_size_MHz": 0.091, "highest_NQR_line_MHz": 0.027}}}, "ground_state": {"method": "r²SCAN", "program": "dft", "energy_above_hull_meV_per_atom": 26, "magnetic_order": "none"}, "run_times": {"this_property": ["r²SCAN single point with electric field gradients (8 atoms, 675 k-points): 3 s on 4 vCPUs (AMD EPYC)."]}}